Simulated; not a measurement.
{"formula": "Cu2(CH4N2S)(CN)2", "space_group": "P2_1", "property": "band gap under pressure", "method": {"name": "r²SCAN, from cells of slightly less and more volume with the shape and atoms relaxed, at 0 K", "program": "dft", "known_error": "In our tests of r²SCAN on nine mostly stiff crystals without moments, the gap's dE/d ln V was on average 1.0 eV from the measured one and its dE/dP 7 meV per GPa, though a soft crystal's error per GPa can be many times that."}, "notes": ["The remaining notes are on the crystal's structure and ground state.", "r²SCAN puts Cu's and Ag's filled d levels too high, so such a compound's gap is typically 0.6 to 1.1 eV too narrow, and can close."], "caution": "The crystal's structure or ground state is in some doubt; see the notes after the results.", "values": {"gap_slope_with_pressure_meV_per_GPa": -112, "gap_slope_with_log_volume_eV": 2.14, "least_direct_gap_slope_with_log_volume_eV": 1.91, "hydrostatic_bulk_modulus_GPa": 19.0}, "structure": {"cell": {"a": 3.67, "b": 12.98, "c": 7.132, "beta": 94.8}, "sites": [["Cu", "2a", 0.2018, 0, 0.1515], ["Cu", "2a", 0.0092, 0.8322, 0.5558], ["C", "2a", -0.0733, 0.6985, 0.6398], ["C", "2a", 0.1103, 0.9679, 0.9], ["C", "2a", 0.5338, 0.2594, 0.7984], ["N", "2a", -0.1293, 0.6188, 0.708], ["N", "2a", 0.0442, 0.9357, 0.7479], ["N", "2a", 0.4013, 0.2685, 0.9642], ["N", "2a", 0.3768, 0.668, 0.2648], ["H", "2a", 0.346, 0.3388, 0.0149], ["H", "2a", 0.2813, 0.6624, 0.3933], ["H", "2a", 0.3703, 0.2073, 0.0495], ["H", "2a", 0.4255, 0.6021, 0.1952], ["S", "2a", 0.5765, 0.3687, 0.6582]], "relaxed_in": "r²SCAN", "starting_structure": "a measured one from the Crystallography Open Database"}, "ground_state": {"method": "r²SCAN", "program": "dft", "energy_above_hull_meV_per_atom": 170, "band_gap_eV": 2.09, "magnetic_order": "none"}, "notes_on_the_results": {"notes": ["With 2% less and more volume (steps of 0.02 in ln V), and the shape and atoms relaxed, the pressure changes by +0.43 and −0.33 GPa, which is a bulk modulus of 19.0 GPa. Each 1% of volume changes a by 0.68%, b by 0.20% and c by 0.10%, and the angles too.", "The r²SCAN gap changes by −39 meV when squeezed and by +47 meV when stretched, so dE/d ln V is 2.14 eV and dE/dP is −112.4 meV per GPa.", "The least direct gap changes by −35 meV when squeezed and by +42 meV when stretched, so its dE/d ln V is 1.91 eV and its dE/dP is −100.7 meV per GPa.", "The remaining notes are on the crystal's structure and ground state.", "The crystal's relaxation moved far from the starting structure."]}, "run_times": {"this_property": ["r²SCAN relaxation in a fixed cell, 7 runs (28 atoms, 112 k-points): from 41 s (5 steps) to 60 s (8 steps) on 16 vCPUs (AMD EPYC), summing to 5.9 min.", "r²SCAN single point with band energies, 3 runs (28 atoms): from 12 s (30 k-points, bands at 31 k-points) to 16 s (36 k-points, bands at 36 k-points) on 16 vCPUs (AMD EPYC), summing to 42 s.", "Together these used 1.8 vCPU-hours."]}}